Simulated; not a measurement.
{"molecule": "MnCp(CO)2(CNMe)", "what": "The cross section and rate for the ionisation of dicarbonyl(cyclopentadienyl)(methyl isocyanide)manganese by electrons, with its polarisability, in the gas", "formula": "C9H8MnNO2", "ligands": {"Cp": "cyclopentadienyl", "CO": "carbonyl", "CNMe": "methyl isocyanide"}, "about": "Each species is calculated as one molecule in vacuum, in its lowest form found. Molecules are chosen to fill series, and some have never been made.", "series": ["The ions of MnCp(CO)2L (L neutral), in the gas"], "method": {"structure": "The lowest form found of the neutral, a singlet, from starts that the learned potential OrbMol-v2 proposed. It was relaxed in ωB97X-D3(BJ), in PySCF.", "cross_section": "The binary-encounter-Bethe (BEB) model of Kim and Rudd (Phys. Rev. A 50, 3954), a formula with no fitted constant, on the binding and kinetic energies of Hartree–Fock orbitals from PySCF 2.15.1. Those are in def2-TZVP. The level with the largest share (52%) of the orbital that ωB97X-D3(BJ)'s ion lacks is moved to ωB97M-V's vertical ionisation energy, as is any that lies above that, and the others keep Hartree–Fock's energies, which are often too deep. The rates depend strongly on those levels, so they're rougher than the peak. It's the total over all the ions that a collision gives, but leaves out excitation followed by autoionisation. Orbitals of like energies are listed together. Atoms beyond Ne have that basis uncontracted, and SBKJC core potentials, after Huo and Kim (Chem. Phys. Lett. 319, 576). Ionisation from those cores is left out.", "on_G₀W₀'s_levels": "The same sum, on ωB97X-D3(BJ)'s orbitals in that basis, with their binding energies from PySCF's G₀W₀ (density-fitted, by analytic continuation), and with no level moved. Each estimates a band of the photoelectron spectrum, without spin–orbit coupling, though beyond about 20 eV a real band often breaks up into satellites. Levels that DFT puts deeper than 40 eV only keep DFT's energies, and are marked so. A level's make-up is Löwdin's, in the free atoms' orbitals.", "dipole_and_polarisability": "ωB97M-V without its VV10 term, in PySCF, with all electrons in x2c-TZVPPall and diffuse functions. The polarisability is the electronic part alone, from the dipole in small static fields."}, "checks_against_measurements": ["On 1 measured peak cross section of a transition metal's compound, BEB on Hartree–Fock's levels is off by 0.30 Å² (2.0%), but that is too few to judge. BEB on G₀W₀'s levels is off by 9.7%.", "The rates, and the cross sections away from the peak, aren't checked.", "On 23 measured first photoelectron bands of transition metals' compounds (mostly closed shells), G₀W₀ is off by a mean of 0.25 eV (2.6%) and at most 0.7 eV, which passes the limit of 5% that was set beforehand. Their deeper levels aren't checked.", "On 16 measured polarisabilities (of hydrides, halides, three metallocenes and OsO4), ωB97M-V is off by a mean of 0.31 Å³ (3.6%), which passes the limit of 6% that was set beforehand, as do its trends. It had no case like this one, so this counts as unchecked."], "doubts": ["Some of these results are doubtful; see the notes after them."], "vertical_ionisation_energy_eV": {"ωB97M-V": 6.76, "PBE0-D3(BJ)": 6.84, "r²SCAN-D4": 7.0, "B2GP-PLYP-D3(BJ)": 7.69}, "Hartree–Fock_orbitals_[binding_eV,kinetic_eV,electrons]": [[8.6, 62.4, 4], [9.7, 84.6, 2], [10.0, 100.4, 2, "moved to the ionisation energy"], [10.6, 128.5, 2], [13.6, 43.8, 4], [14.0, 35.2, 4], [14.2, 37.3, 2], [14.9, 37.9, 4], [15.3, 48.9, 2], [15.7, 55.9, 2], [16.5, 52.6, 6], [16.9, 51.2, 2], [17.8, 29.3, 4], [18.1, 46.4, 2], [19.2, 28.2, 2], [20.0, 36.3, 4], [20.5, 44.7, 2], [20.9, 69.9, 2], [21.5, 61.1, 2], [26.0, 41.4, 4], [28.3, 43.7, 2], [31.8, 38.6, 2], [35.1, 58.1, 2], [40.0, 77.0, 4], [66.4, 93.1, 6], [104.1, 50.9, 2], [306.7, 436.0, 18], [424.8, 601.6, 2], [561.1, 794.4, 4]], "BEB_cross_section_Å²": {"8 eV": 0.17, "10 eV": 0.815, "12 eV": 1.75, "15 eV": 3.33, "20 eV": 7.59, "30 eV": 15.3, "50 eV": 22.7, "70 eV": 24.9, "100 eV": 25.1, "200 eV": 21.0, "500 eV": 12.9, "1000 eV": 7.99}, "its_peak": {"eV": 86, "Å²": 25.2}, "BEB_rate_coefficient_for_Maxwellian_electrons_m³_per_s": {"kT = 2 eV": {"value": 1e-15, "with_the_methods'_highest_and_lowest_ionisation_energies": [7.9e-16, 1e-15]}, "kT = 3 eV": {"value": 5.8e-15, "with_the_methods'_highest_and_lowest_ionisation_energies": [5.1e-15, 5.8e-15]}, "kT = 5 eV": {"value": 3.2e-14, "with_the_methods'_highest_and_lowest_ionisation_energies": [2.9e-14, 3.2e-14]}, "kT = 10 eV": {"value": 1.6e-13, "with_the_methods'_highest_and_lowest_ionisation_energies": [1.5e-13, 1.6e-13]}}, "on_G₀W₀'s_levels": {"G₀W₀_levels_[binding_eV,kinetic_eV,electrons,make-up]": [[6.9, 108.2, 2, "61% Mn 3d, 20% C 2p"], [7.1, 108.1, 2, "61% Mn 3d, 20% C 2p"], [7.4, 123.1, 2, "71% Mn 3d"], [9.2, 52.1, 4, "74% C 2p"], [12.4, 43.6, 4, "42% C 2p, 34% N 2p"], [12.6, 41.1, 2, "69% C 2p"], [13.1, 37.6, 4, "76% C 2p"], [13.3, 48.6, 4, "50% C 2p"], [13.8, 44.5, 2, "55% C 2p"], [13.9, 51.4, 2, "42% C 2p, 23% O 2p"], [14.6, 52.7, 6, "58% O 2p, 33% C 2p"], [14.8, 51.2, 2, "56% O 2p, 36% C 2p"], [15.3, 48.2, 2, "39% C 2p, 32% O 2p"], [16.4, 29.9, 4, "51% C 2p, 22% H 1s"], [17.6, 30.7, 2, "51% C 2p, 27% H 1s"], [17.6, 66.8, 2, "48% O 2p"], [18.0, 40.9, 4, "43% C 2p, 24% C 2s"], [18.3, 48.5, 4, "29% C 2p, 22% C 2s"], [22.5, 42.6, 4, "55% C 2s, 30% C 2p"], [24.9, 45.6, 2, "40% C 2s, 36% N 2p"], [27.0, 39.4, 2, "62% C 2s, 25% C 2p"], [29.6, 58.6, 2, "49% N 2s, 25% C 2s"], [33.3, 78.1, 4, "58% O 2s"], [57.3, 92.8, 6, "98% Mn 3p", "DFT's"], [90.0, 50.7, 2, "94% Mn 3s", "DFT's"], [280.7, 435.4, 18, "99% C 1s", "DFT's"], [393.2, 601.1, 2, "99% N 1s", "DFT's"], [524.0, 793.7, 4, "100% O 1s", "DFT's"]], "BEB_cross_section_Å²": {"8 eV": 0.29, "10 eV": 1.16, "12 eV": 2.25, "15 eV": 4.74, "20 eV": 10.5, "30 eV": 19.4, "50 eV": 27.3, "70 eV": 29.5, "100 eV": 29.4, "200 eV": 24.3, "500 eV": 14.8, "1000 eV": 9.11}, "its_peak": {"eV": 82, "Å²": 29.7}, "BEB_rate_coefficient_for_Maxwellian_electrons_m³_per_s": {"kT = 2 eV": 1.4e-15, "kT = 3 eV": 8e-15, "kT = 5 eV": 4.2e-14, "kT = 10 eV": 2e-13}, "agreement": "Its first level, at 6.90 eV, is 2% above ωB97M-V's vertical ionisation energy. Its peak is 18% above that on Hartree–Fock's levels, and its rate at kT = 3 eV is 38% above theirs."}, "in_ωB97M-V": {"dipole_moment_D": 4.61, "mean_polarisability_Å³": 21.3}, "atoms_in_ωB97X-D3(BJ)_Å": "Mn 0.000 0.000 0.000; C -0.778 -0.935 1.768; C 0.249 -1.749 1.210; C 1.453 -0.978 1.215; C 1.166 0.298 1.762; C -0.225 0.326 2.107; H -1.820 -1.225 1.896; H 0.142 -2.776 0.864; H 2.425 -1.311 0.852; H 1.878 1.111 1.898; H -0.759 1.163 2.556; C 0.029 1.735 -0.435; O 0.060 2.861 -0.671; C 0.882 -0.487 -1.478; O 1.479 -0.825 -2.402; C -1.650 -0.258 -0.817; N -2.697 -0.439 -1.299; C -3.962 -0.646 -1.904; H -3.839 -1.167 -2.866; H -4.458 0.320 -2.081; H -4.596 -1.257 -1.246", "notes_on_the_results": {"doubts": ["The double hybrid lies 0.68 eV outside the other functionals' range for the vertical ionisation energy. Either side may be wrong, as where one determinant describes a species badly."]}, "run_times": ["ωB97X-D3(BJ) relaxations of a neutral species, with its vibrations, and its single points in four functionals and with spin–orbit coupling, and its ions at that structure, its Hartree–Fock orbitals and its dipole in small fields, in PySCF (21 atoms): 1,523 s on 16 vCPUs (AMD EPYC).", "ωB97X-D3(BJ) single points of a neutral and its cation, with the neutral's Hartree–Fock orbitals and G0W0 levels, in PySCF (21 atoms): 584 s on 16 vCPUs (AMD EPYC)."]}